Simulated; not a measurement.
{"formula": "SnAtBr", "space_group": "Pnma", "property": "Mössbauer parameters", "of": {"nucleus": "119Sn"}, "method": {"name": "r²SCAN+rVV10", "program": "dft", "known_error": "In our tests its isomer shifts missed 27 measured ones by 0.12 mm/s on average, and its splittings were typically a quarter off, and too large for tin(II)."}, "notes": ["The parameters are for atoms at rest. Velocities are for the γ ray of 23.87 keV. The splitting has the sign of eQVzz, for the excited level's tabulated quadrupole moment Q of −132 mb (Stone, IAEA, INDC(NDS)-0833, 2021).", "The isomer shift is against CaSnO₃ or SnO₂, from the density at the nucleus by a straight line that is fitted to the measured shifts of 27 sites. How well it ranks similar crystals hasn't been tested.", "Spin–orbit coupling is left out, which can move the gradients at and beside Sn and At. In our tests it moved some heavy elements' by next to nothing, and Bi's in Bi₂Se₃ by over half.", "The remaining notes are on the crystal's structure and ground state.", "Nearly all the compounds of At from which the hull is built are copies of like elements' compounds, so a missing competing phase is likelier than usual.", "Spin–orbit coupling, left out unless a result names it, is strong in At. In our r²SCAN tests it raised four astatides' formation energies by 0.2 eV per At atom, lowered KAtF₄'s by as much, and narrowed the astatides' gaps by up to 0.9 eV.", "The gap in r²SCAN+rVV10 is typically 20 to 30% too narrow, by our tests.", "With spin–orbit coupling a gap in r²SCAN+rVV10 is usually too narrow, so it needn't be nearer the real one than the gap without."], "values": {"sites": {"Sn": {"isomer_shift_mm_per_s": 3.8, "quadrupole_splitting_mm_per_s": 0.56, "Vzz_1e21_V_per_m2": -6.29, "asymmetry": 0.71, "Vzz_axis": "at 38° to its shortest bond (to Br)"}}}, "structure": {"cell": {"a": 8.958, "b": 4.427, "c": 10.726}, "sites": [["Sn", "4c", 0.1279, 0.25, 0.1569], ["At", "4c", 0.5054, 0.25, 0.833], ["Br", "4c", 0.3465, 0.25, 0.4481]], "relaxed_in": "r²SCAN+rVV10", "starting_structure": "a guess, made by putting other elements into another crystal's structure, with its cell estimated from like compounds, by learned potentials and a fit to DFT's volumes"}, "ground_state": {"method": "r²SCAN+rVV10", "program": "dft", "energy_above_hull_meV_per_atom": 0, "magnetic_order": "none"}, "notes_on_the_results": {"notes": ["By Löwdin's projections, Sn's valence shell holds 1.94 s and 1.65 p electrons, of which the p orbital along the axis of Vzz holds 0.59 electrons, and the two across it 0.53 each on average. These counts move charge from anions to cations, so they compare only between sites with like neighbours, and to about 0.03 electron. In our tests an imbalance of under 0.2 electron followed the gradient poorly. In a few test crystals an s electron was worth about +3.6 mm/s of shift, and a p electron −0.4."]}, "run_times": {"this_property": ["r²SCAN+rVV10 single point with electric field gradients (12 atoms, 108 k-points): 36 s on 4 vCPUs (Intel Xeon).", "r²SCAN+rVV10 single point (12 atoms, 108 k-points): 65 s on 4 vCPUs (Intel Xeon).", "Together these used 6.7 vCPU-minutes."]}}